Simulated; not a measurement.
{"formula": "Lu3AuO6", "space_group": "P-1", "property": "spin–orbit splittings at the band edges", "method": {"name": "r²SCAN with spin–orbit coupling", "program": "dft", "known_error": "In our tests on 11 semiconductors with no atom heavier than tellurium, r²SCAN's split-off energies were typically 5% under the measured ones (in Carrier and Wei, arXiv:cond-mat/0403409), while its gaps are usually too narrow, and its spin splittings have had only one test against measurement (Sakano et al., arXiv:1205.3005)."}, "notes": ["The bands, and so the gap, were made self-consistent with spin–orbit coupling, with no atom moved.", "The crystal has an inversion, which with time reversal keeps every level twofold, so no band's spins are split.", "r²SCAN puts lutetium's filled 4f level too high, so it may form the valence top here or mix into it, where a real crystal's doesn't.", "Coordinates of k are in the reciprocal axes of the conventional cell.", "The remaining notes are on the crystal's structure and ground state.", "In our tests on compounds of Rh, Ir, Pd, Pt or Au with oxygen or a halogen, the gap in r²SCAN was typically 30 to 50% narrower than HSE06's, which may itself be too wide."], "structure": {"cell": {"a": 3.471, "b": 5.456, "c": 6.958, "alpha": 89.3, "beta": 77.42, "gamma": 88.74}, "sites": [["Lu", "1a", 0, 0, 0], ["Lu", "2i", 0.3883, 0.5314, 0.2626], ["Au", "1b", 0, 0, 0.5], ["O", "2i", 0.1275, 0.1988, 0.7162], ["O", "2i", 0.1681, 0.6779, 0.6032], ["O", "2i", 0.4748, 0.2564, 0.0334]], "relaxed_in": "r²SCAN", "starting_structure": "a guess, made by putting other elements into another crystal's structure, and relaxing or resizing it with learned potentials"}, "values": {"r²SCAN_gap_without_the_coupling_eV": 2.17, "r²SCAN_gap_with_the_coupling_eV": 2.13, "valence_top_at": "Γ", "conduction_bottom_at": "zone-boundary point k = (0, 0.5, 0)", "valence_spin_splitting_meV": 0, "valence_spin_splitting_coefficient_α_eV_Å": 0, "conduction_spin_splitting_meV": 0, "conduction_spin_splitting_coefficient_α_eV_Å": 0}, "ground_state": {"method": "r²SCAN", "program": "dft", "energy_above_hull_meV_per_atom": 0, "magnetic_order": "none"}, "notes_on_the_results": {"notes": ["Without the coupling, neither edge is a threefold level that lies clear of the other bands, so no split-off energy is given."]}, "run_times": {"this_property": ["r²SCAN+SOC single point with band energies (10 atoms, 84 k-points, with a search for the band edges over many further k-points): 22 s on 16 vCPUs (Intel Xeon)."]}}